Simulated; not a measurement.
{"material": "amorphous SiO₂/largely crystalline HfO₂ with an oxide layer of 75% Zr and 25% Nd", "family": "dipole layers between amorphous silica and largely crystalline hafnia", "design": {"dopant": "Zr", "codopant": "Nd", "share": 25}, "added_cations_1e14_per_cm2": {"Nd": 1.81, "Zr": 5.44}, "method": "Learned potentials made this structure. NEP89 quenched the two films, and PET-MAD relaxed them, and then, with every mass set to 25 u, melted the middle of the stack at 5000 K, held it at 3200 K for 4.5 ps, cooled it to 1400 K in 9 ps and then to 100 K, and relaxed it. r²SCAN in our DFT code at 500 eV (PAW, Γ point, dipole correction) then relaxed it for up to 12 steps, towards 0.12 eV/Å. Atoms tagged 0 stayed where the potentials put them, and those tagged 2 moved as one body. The undoped stacks' and crystalline oxides' values were calculated beforehand in our DFT code, with the same PAW files. A threshold shift is the vacuum step of a blank, which is the same stack with a layer of HfO₂, less this stack's. The learned potential is poor for open 4f shells, so it melted La in place of Nd, and only the DFT relaxation tells the two apart. There Nd is trivalent, with its 4f electrons held in the core, so their levels are left out of the gap.", "check_against_measurements": {"summary": "This method missed its check against measured shifts twice. At first, against the stack with no layer, only three of La, Al, Y, Mg and Sc had the right sign, where four were asked. The blank was brought in after that, and Ti, Ta, Sr and three lanthanides were tried, the last with Y standing in for them in the melt. Differences between layers were then 0.32 V off (root mean square), where 0.25 was allowed and predicting no change gives 0.44. Against the blank, ten of the 11 shifts were too negative, and two of the three measured as positive weren't reproduced. The most negative shift was about twice the largest reported for it, and for the four new elements with negative measured shifts, differences were no better than predicting none. So the check supports a large change's direction, and not its size. Most measured doses are unknown, and two values are inferred from abstracts. The other elements, and the gap, thickness and energy, are unchecked.", "properties": {"threshold shift": {"bar": "missed, with differences between layers 0.32 V off, where 0.25 was allowed and predicting no change gives 0.44, and two of three measured positive shifts not reproduced", "least_change_taken_as_resolved": "0.75 V"}}}, "limits": "There is no silicon channel, gate metal or fixed charge, and the layer was put at the interface by hand. The potentials have no explicit long-range electrostatics. PET-MAD's energies favour large dipoles more than r²SCAN's do, so it probably exaggerates differences between layers. The slab's free faces can set its gap. The melt's height is fixed by an assumed volume for each oxide, which the added thickness mostly repeats.", "caution": "Some of these results are doubtful; see the notes after them.", "zero_of_the_shifts": "The blank only adds HfO₂ to HfO₂, which should shift nothing, yet its vacuum step lies 0.26 ± 0.05 V from that of the stack with no layer, for an unknown cause. So the zero of these shifts is unsure by about that much, and those from the blank were mostly more negative than the measured ones. This layer's mean shift is negative from the blank and positive from the stack with no layer, so the calculation doesn't show which way it moves a threshold.", "cells": 128, "threshold_shift_V": {"mean": -0.208, "standard_error": 0.073}, "added_thickness_angstrom": {"mean": 2.674, "standard_error": 0.022}, "slab_gap_r2SCAN_plus_HSE06_opening_eV": {"mean": 4.934, "standard_error": 0.058}, "energy_per_cation_from_crystalline_oxide_eV": {"mean": 0.177, "standard_error": 0.033}, "single_cells_shifts_V": [0.57, -0.41, 0.52, 0.5, -0.56, 1.48, 1.07, -1.23, 0.1, -0.09, -1.14, -0.04, -0.6, 0.49, 0.75, 0.08, -0.76, -1.04, -0.16, -0.21, -1.04, 0.08, 0.38, 0.33, -0.03, -0.57, -0.5, -0.89, -0.28, 2.21, -0.17, -0.25, -0.17, 0.59, 0.67, -0.39, -0.19, 0.07, 1.71, -1.41, -1.15, -0.86, 1.1, -0.44, -0.95, 1.0, 0.81, 1.02, 0.11, -1.02, -0.16, 0.3, -0.59, -0.56, 0.66, 0.18, 0.06, 0.15, -0.62, -0.35, -0.54, -1.8, -1.79, -1.28, 0.8, -0.86, -2.47, -0.39, 0.06, 0.75, -0.45, 0.38, 1.12, 1.11, 0.14, -0.73, -1.24, -2.21, -0.35, -0.31, 0.1, -0.17, 0.54, -0.17, -1.89, -1.13, 0.43, -0.38, -0.41, -0.36, 0.48, -1.03, -0.52, 0.43, 1.96, 0.95, -1.5, 1.42, -0.32, -0.21, -0.28, -1.04, -0.51, -0.19, 0.07, -0.48, -0.6, -0.58, -0.79, -1.41, 0.45, -0.64, -0.09, 0.24, -0.18, -0.35, -0.24, -0.33, -1.42, -0.81, -0.54, -0.14, 1.39, -1.08, -0.15, -1.04, -1.5, -0.7], "report": "Means over 128 cells, each ± its standard error. Learned potentials melted, quenched and relaxed them, and r²SCAN relaxed their middles further.\nThreshold shift from the blank: −0.21 ± 0.07 V. Single cells scatter by 0.83 V, with quartiles of −0.66, −0.25 and +0.31 V.\nThat is a dipole of −0.08 ± 0.03 D for each added cation, counted positive where the hafnia's side is positive.\nFrom the stack with no layer, the shift would be +0.06 ± 0.08 V. The check against measurements didn't settle which zero is better. The two zeros give opposite signs here.\nFormal ionic charges on the same atoms, with no electronic screening, would give −0.62 ± 0.32 V from the blank.\nIn 4 of the cells, HSE06 at fixed atoms moves the shift by +0.04 ± 0.03 V. That isn't included.\nNo measured shift was compared for Nd.\nNo measured shift was compared for Zr.\nNd: effective coordination number 5.3, with Nd–O bonds of 2.39 Å. Of its oxygens, 43% also bind Si and 50% Hf. Its depths have a standard deviation of 1.8 Å.\nZr: effective coordination number 5.1, with Zr–O bonds of 2.07 Å. Of its oxygens, 35% also bind Si and 57% Hf. Its depths have a standard deviation of 1.8 Å.\nAgainst the stack with no layer, Si–O–Si bridges change by −2.3 ± 0.2 a cell, and oxygens on just one Si by +4.7 ± 0.4. Against the blank, whose HfO₂ itself opens about two bridges, they change by −0.3 ± 0.2 and +0.6 ± 0.4.\nThickness added to the stack with no layer: +2.67 ± 0.02 Å. The melt was held 2.72 Å taller, by an assumed 37.6 Å³ for each added cation with its oxygen, so this thickness mostly repeats an input.\nGap of the whole slab: 4.93 ± 0.06 eV, against 5.09 in the blank. It is r²SCAN's mean of 3.88 eV, plus the 1.06 eV that HSE06 adds in 4 of the cells.\nIn r²SCAN the highest filled state lies 95% on O, with 32% in the two unmelted outer layers. In r²SCAN the lowest empty state lies 39% on O, 29% on Hf, 27% on Zr, with 33% in the two unmelted outer layers. A state's shares are as our DFT code divides it among the atoms, and another division would give other shares.\nEnergy to take in a cation from Nd₂O₃ (space group 206, relaxed in r²SCAN in VASP) and ZrO₂ (space group 14, relaxed in r²SCAN in VASP): +0.18 ± 0.03 eV. It includes what the fast quench leaves in the glass.\nThe learned potential is poor for open 4f shells, so it melted La in place of Nd, and only the DFT relaxation tells the two apart. There Nd is trivalent, with its 4f electrons held in the core, so their levels are left out of the gap.\nr²SCAN's root mean square force on the melted atoms was 0.22 eV/Å before it relaxed them. The largest force left in a cell has a median of 0.10 eV/Å, and is at most 1.70.", "notes_on_the_results": {"known_limit": "Where our DFT code holds a lanthanide's 4f shell in the core, it uses pslibrary's PAW files with an added f projector. That projector was set by agreement with VASP, so a repeat in VASP isn't wholly independent. "}, "run_times": ["melt and quench of 2 cells with the learned potential PET-MAD, 64 runs (167 atoms): 2,151 to 5,577 s each on 4 vCPUs (AMD EPYC, Intel Xeon).", "r²SCAN relaxation in our DFT code, 128 runs (167 atoms): 138 to 775 s each on 16 vCPUs (AMD EPYC, Intel Xeon).", "HSE06 single point in our DFT code, 4 runs (167 atoms): 468 to 963 s each on 16 vCPUs (AMD EPYC, Intel Xeon)."]}